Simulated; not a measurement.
{"step": "SiH3OC(CH3)(CHC(CH3)(O))* → acac* + SiH3*", "abbreviations": {"acac": "acetylacetonate, C5H7O2"}, "face": "Ni(111)", "about": "Part of a network of reactions for the thermal atomic layer deposition of Ni on itself. The slab was cut from the crystal at rev-vdW-DF2's lattice (a = 3.497 Å), and is 6.1 Å thick, with its lowest 50% of atoms held. It's a magnet in rev-vdW-DF2, with up to 0.7 μB on an atom, and the learned potentials that proposed its structures take no spin. In rev-vdW-DF2's tests of this slab with Cl, CO and an adatom, a finer k-mesh than the energies' moved an energy of adsorption by up to 0.01 eV (0.8%), a wider cell (where the site was the same) by 0.007 eV (0.4%), and more held layers by 0.01 eV (0.6%), where the percentages are of those energies' mean size. r²SCAN+rVV10 makes the clean slab a stronger magnet than rev-vdW-DF2 does (0.81 μB an atom against 0.65), and can stand apart on it: counted from CH₄ and H₂, it puts a C atom 0.48 eV higher, against at most 0.13 on the pure metals without spin.", "method": "Plane-wave PAW DFT in our DFT code. rev-vdW-DF2 made the structures and vibrations, from starts that learned potentials proposed, and r²SCAN+rVV10, optB88-vdW and RPBE are single points on those structures. optB88-vdW is close kin to rev-vdW-DF2, so their agreement shows little, and RPBE has no dispersion, so it binds large fragments too weakly. A star marks what is adsorbed. Each fragment is alone in its cell on a clean face, where a film that grows is crowded and rough. Energies are electronic, with no zero-point energy unless they say so. The slab is Ni64, with its lowest 32 atoms held, in a cell of 0.85 nm² by 27.5 Å, with a dipole correction. Its k-mesh is 2×2 shifted for structures and 3×3 shifted for energies, which are extrapolated from a Gaussian smearing of 0.2 eV. Each energy had a search for lower electronic states. rev-vdW-DF2's also tested for a magnet, and the other methods have spin only where it found one. Wavenumbers are with the slab held still, so by the reduced mass the stretch of a bond to one of its atoms is too low, by up to about half where that atom is much the lighter. Reactants and products are each at their lowest found, and apart, from runs that aren't among those timed here. For a metal complex that any cycle doses, a whole silane, H2, O2, O3 and N2O, that is only among the forms in which it lands from the gas. Free molecules and solids were relaxed in rev-vdW-DF2 too, in cells and meshes of their own, and each method has one cutoff for them and the slab. Atoms count as bonded within 1.22 times the sum of their covalent radii plus 0.1 Å, and hollows of different stacking aren't told apart.", "search": "The learned potential PET-MAD began 36 scans and 80 guesses with the bonds half made, and refined the lowest. Another learned potential climbed from 32 copies of the lowest tops. DFT tried 4 of the lowest paths, and a lower one may exist. Moves between sites and conformers are taken to be faster than the step. One calculator jumped between all these structures, which is the likely cause of any warning on its trajectory's energy.", "known_errors": ["Against 15 barriers of small molecules on Ru, Rh, Ir and NiAl, derived from measurements (three are those of functionals that match molecular beams, one of them RPBE), the mean absolute error was 0.41 eV (46% of the mean size) in rev-vdW-DF2, 0.50 (55%) in r²SCAN+rVV10, 0.35 (39%) in optB88-vdW and 0.16 (18%) in RPBE. On average rev-vdW-DF2 put the 7 from the gas 0.56 eV (77%) too low, the 5 splittings on the surface 0.29 eV (31%) too low and the 3 recombinations 0.28 eV (22%) too high. In rev-vdW-DF2, 29 differences between them of over 0.2 eV (0.87 on average) were 58% off, and 86% had the right sign. So rev-vdW-DF2 missed our pass mark (0.2 eV and 25%, with differences under 50% off and 85% right in sign). RPBE met it. Trends between faces are barely tested. No measured case had a halogen, a precursor or a large ligand, or was on Mo or a silicide.", "A random 162 steps were searched again on PET-MAD alone, about three times as hard and from another seed. In rev-vdW-DF2 its top was over 0.1 eV lower (about 14% of a typical barrier) in 24, and that much higher in 11. Only 10 of the lower ones were converged saddles that lead to the products, and those were at most 0.5 eV lower.", "As a test of the program alone, VASP made r²SCAN+rVV10 single points on the same structures for 1099 steps of smaller fragments without spin. Its barriers differed from our DFT code's by a mean 0.004 eV (0.6% of their mean size), and by at most 0.03."], "outcome": "On the lowest proposed path DFT couldn't converge this step's saddle, so the barrier is only an estimate, which may be too high or too low. The top is no stationary point: DFT relaxed it with its reacting coordinates held where PET-MAD's path was highest, and with springs on any other bond within the adsorbate that was about to part. Its distances from the slab were held too, as a first relaxation slid away from that point or was otherwise unsound. ", "reaction_energy_eV": {"rev-vdW-DF2": -1.78, "r²SCAN+rVV10": -2.34, "optB88-vdW": -1.44, "RPBE": -0.39, "range": "1.95 eV, 131% of their mean size (0.90 eV without RPBE)", "signs": "agree"}, "in_rev-vdW-DF2": {"apart": {"SiH3OC(CH3)(CHC(CH3)(O))*": "O to 1 Ni", "acac*": "C to 1 Ni (×2); O to 2 Ni (×2); C to 2 Ni", "SiH3*": "Si to 3 Ni; H to 1 Ni (×2)"}, "at_the_top": {"bonds_to_the_slab_Å": {"O6–Ni(s)": [1.97, 2.1]}, "own_bonds_Å": {"C1–C5": 1.49, "C5–O6": 1.29, "C5–C7": 1.42, "C7–C9": 1.38, "C9–C10": 1.47, "C9–O14": 1.35, "O14–Si15": 1.7, "Si15–H16": 1.49, "Si15–H17": 1.48, "Si15–H18": 1.49}, "bader_charge_e": -0.15, "bader_charges_e": {"C1": -0.01, "C5": 0.73, "O6": -1.14, "C7": -0.03, "C9": 0.56, "C10": 0.01, "O14": -1.35, "Si15": 2.79}, "work_function_eV": {"clean": 5.33, "with_it": 3.54}, "d_band_centre_of_the_bonded_atoms_when_clean_eV": -1.46, "moment_of_the_cell_μB": {"clean": 41.45, "with_it": 41.08}, "largest_move_of_a_slab_atom_Å": 0.12, "wavenumbers_cm-1": "24 35 52 53 86 108 113 137 145 162 192 209 228 287 358 413 471 505 556 592 686 703 726 790 878 910 924 938 967 977 983 996 1007 1179 1263 1274 1324 1338 1353 1368 1397 1411 1436 1530 2166 2189 2217 2523 2777 2941 2986 3024 3051 3070", "structure_Å": "C1 0.00 0.00 3.00; H2 0.29 0.81 2.29; H3 0.03 0.39 4.02; H4 -1.03 -0.27 2.72; C5 0.90 -1.16 2.79; O6 0.84 -1.79 1.67; C7 1.84 -1.53 3.79; H8 1.93 -0.83 4.62; C9 2.62 -2.67 3.82; C10 2.52 -3.81 2.89; H11 3.18 -3.62 2.00; H12 2.90 -4.73 3.36; H13 1.50 -3.97 2.51; O14 3.59 -2.81 4.74; Si15 4.29 -1.57 5.66; H16 3.32 -1.08 6.68; H17 5.44 -2.22 6.32; H18 4.70 -0.46 4.76; Ni(s) -0.34 -1.50 0.11; Ni(s) 2.15 -1.51 0.05"}}, "notes": ["SiH3OC(CH3)(CHC(CH3)(O))* is taken as it lands from the gas, with no full bond from its Si to the slab. A form with one may be much lower, and may be the one in which it lands on another face.", "In RPBE the reactant lies above the free molecule at this structure, so that method's rates here mean little."], "doubts": ["Some of these results are doubtful; see the notes after them."], "notes_on_the_results": {"doubts": ["On PET-MAD the molecule broke as it landed in 96 of 112 tries, so it probably also has a faster way to split than this one."]}, "run_times": ["a search for a fragment's poses with the learned potential PET-MAD (82 atoms): 1,462 s on 16 vCPUs (AMD EPYC).", "a search for a step's saddles with the learned potential PET-MAD (82 atoms): 5,199 s on 16 vCPUs (Intel Xeon).", "rev-vdW-DF2 search for a saddle and its ends in our DFT code, with the learned potential PET-MAD choosing the steps (82 atoms): 3,379 s on 16 vCPUs (Intel Xeon).", "rev-vdW-DF2 relaxation of a slab in our DFT code (64 atoms): 78 s on 16 vCPUs (AMD EPYC).", "rev-vdW-DF2 single point on a slab in our DFT code, with a search for lower electronic states, 3 runs (64 to 82 atoms): 213 to 613 s each on 16 vCPUs (Intel Xeon).", "r²SCAN+rVV10 single point on a slab in our DFT code, with a search for lower electronic states, 2 runs (64 to 82 atoms): 792 to 923 s each on 16 vCPUs (AMD EPYC, Intel Xeon).", "optB88-vdW single point on a slab in our DFT code, with a search for lower electronic states, 2 runs (64 to 82 atoms): 179 to 243 s each on 16 vCPUs (AMD EPYC).", "RPBE single point on a slab in our DFT code, with a search for lower electronic states, 2 runs (64 to 82 atoms): 162 to 530 s each on 16 vCPUs (AMD EPYC, Intel Xeon).", "searches for saddles and their ends with a learned potential, and not DFT (82 atoms): 19 s on one shared H100.", "rev-vdW-DF2 relaxation of a held top in our DFT code, with the learned potential PET-MAD choosing the steps (82 atoms): 496 s on 16 vCPUs (Intel Xeon).", "rev-vdW-DF2 force constants of an adsorbate by finite differences in our DFT code, 3 runs (82 atoms): 675 to 1,718 s each on 16 vCPUs (AMD EPYC, Intel Xeon)."]}